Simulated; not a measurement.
{"property": "capture of carriers at a defect's level", "host": "diamond", "formula": "C", "space_group": "Fd-3m", "defect": "Al on a site of C next to Si on a site of C", "symbol": "Al_C–Si_C", "level": "(+1/0)", "series": ["Capture at the levels of Al_C–Si_C in diamond", "Capture at the (+1/0) level of Al_C in diamond, alone and with a neighbouring defect", "Capture at the (+1/0) level of Si_C in diamond, alone and with a neighbouring defect"], "method": "Every value is calculated by DFT, and not measured, in our plane-wave PAW DFT code. Each is under its method's name: the screened hybrid HSE06; DD-r²SCAN, which is r²SCAN with a share of 1/ε∞ = 0.173 of unscreened exact exchange; the middle-range hybrid HISS; or plain r²SCAN, whose gap is too narrow. The cell has 216 sites, on r²SCAN's lattice, with a shifted 2×2×2 k-mesh and smooth cutoffs centred on 390 eV (HSE06, DD-r²SCAN, HISS and r²SCAN). Each charge's start came from a search of many sites, shapes and spins in r²SCAN and HSE06, on an earlier build. HSE06 relaxed those starts. To find two states that a downhill path joins, one charge's structure is then given the other charge and relaxed. Each method relaxed both states at those spins, and followed each along the line through the minima, with closed shells kept unpolarised. Lower electronic states were searched for at both minima's structures, and not at the other points. The points take a looser SCF tolerance than the default, which moved a test's energy by under 0.2 meV. Where the carrier leaves its orbital on the defect, the difference of the two curves is extended as a straight line. Levels have Kumagai and Oba's correction (Phys. Rev. B 89, 195205), and count from that method's own band edges. Cross-sections follow Alkauskas, Yan and Van de Walle (Phys. Rev. B 90, 075202), on each method's anharmonic curves. All take HSE06's electron–phonon coupling with the bands within 26 meV of the edge, uncorrected for the cell's charge, and a point charge's Sommerfeld factor at HSE06's harmonic mean mass. That analysis is by our own code. There is no spin–orbit coupling, dispersion term, vibrational entropy or narrowing of the gap by vibrations.", "lab_check": {"result": "This kind missed most of the marks that were set before it was compared with measurements. Only its levels passed. The figures are HSE06's, mostly for Si, Ge and GaN, and no gate oxide or silicon nitride was checked.", "levels": "Passed in HSE06 and DD-r²SCAN, and missed in the other two. 55 of 57 were found, and missed by 0.13 eV on average (10% of the gap), and by up to 0.67. DD-r²SCAN's missed by 0.13, HISS's by 0.18 and r²SCAN's by 0.28. Differences within a host missed by 0.14 eV, which is 90% of their mean size, though those over 0.2 eV had the right sign in 93% of pairs. The only three in oxides (Ga₂O₃ and ZnO) were all about 0.4 eV too shallow (34 to 71% of their depth). HSE06's gaps of GaN and AlN are 8% too narrow, and the other hybrids' 5 to 16% too wide. Oxides' gaps may be further off.", "relaxation_energies": "Missed. 20 were too large by 0.17 eV on average (53% of the measured mean), as an offset and not a factor, and the other hybrids' were larger still. In GaN about 0.07 eV of that comes from how the measured ones are defined. Changes within a host were good to 28%, and those over 0.1 eV had the right sign in 96% of pairs. Ten phonon energies were 37% too low, largely as they leave out the ions beyond the cell.", "light": "Missed. All 16 energies were too low, by 0.45 eV on average (17%; DD-r²SCAN's missed by 12% and HISS's by 11%) and by up to 1.3 in ZnO, though changes over 0.2 eV within a host all had the right sign. Ten widths in GaN were within 11% on average, but their order was unreliable.", "cross_sections": "Missed badly. 30 of 44 got a value. The 16 that release under three times their relaxation energy were off by a median factor of 10, and by up to 10⁵. The other 14 were off by a median factor of about 6,000, and by up to 10¹⁰ or more, nearly all too low, as were all 7 at attractive centres.", "barriers": "Missed. The cross-sections' own had a value for only 11, which missed by 0.02 eV on average, or as much as their size. Of the 16 classical barriers on the curves, 8 were under 0.1 eV, and the rest were 0.12 to 2.3 eV. So a high barrier or a small cross-section here doesn't show that the real capture is slow."}, "known_error": "A random sample, of 69 levels of 25 defects, was repeated in HSE06 in a cell about twice as large, at one k-point. In gaps over 2 eV the levels moved by 0.3% of the gap on average, the relaxation energies by 1.5% of their mean and the barriers by 5% of theirs. In narrower gaps those were 1.3%, 7% and 27%, the last mostly in a few cases. Cross-sections typically moved under twofold, but at worst by over 10⁵ (in Ge). By the later, fuller set of those repeats, about one in nine distances between the minima, and one in seven Huang–Rhys factors, moved by 10% or more. Searching 26 crossings in all coordinates changed their barriers by about 20% of their mean, and lowered 5 by over 0.1 eV. In a small cell, VASP's HSE06 repeated 172 sums of the two relaxation energies to 0.3% of their mean in the wider gaps, and to 0.5% in the narrower. In one more it ended in another electronic state, and was 55% higher. A barrier that rests on an extended curve is rough. Searching 61 defects again, with three times the random moves, found a lower state at 7 of their 183 stable charges (4%).", "definitions": "Q is the mass-weighted distance along the straight line from the higher charge's minimum (x = 0) to the lower's (x = 1). A charge's relaxation energy is its energy at the other's structure above its own minimum. Its phonon energy is from the cell's curvature along Q about that minimum, and its Huang–Rhys factor counts the phonons in its relaxation. A barrier on the curves is the least classical energy at which the two states meet, with the carrier at its band's edge. Tunnelling or a crossing off the line can make a real activation energy far lower, and a repulsive centre's field adds to it. Marcus's is (released − λ)²/4λ, for the mean relaxation energy λ, where the two are within twofold. A capture is inverted if it releases more than the final charge's relaxation energy. Light's energies are vertical ones, between the level and that band's edge. They're given where they lie in the gap and both charges keep the carrier on the defect, and don't show that it glows. A width is at half height, for a Gaussian. It takes one vibration along the line for all those in the cell, and so is narrower than they would give wherever soft and stiff ones both take part. A cross-section is for direct capture by many phonons alone, into one final structure, and is the coefficient over √(3kT/m), with the density-of-states mass. It leaves out capture through excited or hydrogen-like states, other vibrations, Auger capture and light, so a real one can be far larger. The carrier is taken to be in its band, though many oxides trap holes by themselves. A host's atom between the sites, with an empty site beside it, has sometimes just swung aside by about 1 Å, with its bonds whole. A small v is a vacancy.", "notes_with_values_in_HSE06_unless_they_name_another_method": ["Some of these results are doubtful; see the notes after them."], "band_gap_eV": {"HSE06": 5.29, "DD-r²SCAN": 5.59, "HISS": 6.02, "r²SCAN": 4.36}, "level_above_valence_band_eV": {"HSE06": 2.61, "DD-r²SCAN": 2.77, "HISS": 2.87, "r²SCAN": 2.17}, "distance_between_the_minima_u½Å": {"HSE06": 2.42, "DD-r²SCAN": 2.37, "HISS": 2.55, "r²SCAN": 2.29}, "longest_move_of_an_atom_Å": {"HSE06": 0.34, "DD-r²SCAN": 0.33, "HISS": 0.36, "r²SCAN": 0.32}, "states": [{"charge": 1, "net_spin_μB": 0, "structure_in_HSE06": "One Al lies between the sites, with 9 C at 1.78 to 2.17 Å and 1 Si at 2.23 Å. One Si lies 0.31 Å from a 4-fold site of C, with 3 C at 1.79 Å and 1 Al at 2.23 Å. Those two atoms are 2.23 Å apart.", "relaxation_energy_eV": {"HSE06": 1.06, "DD-r²SCAN": 1.07, "HISS": 1.2, "r²SCAN": 0.96}, "phonon_energy_meV": {"HSE06": 47, "DD-r²SCAN": 48, "HISS": 48, "r²SCAN": 47}, "Huang_Rhys_factor": {"HSE06": 23.0, "DD-r²SCAN": 23.0, "HISS": 25.0, "r²SCAN": 21.0}}, {"charge": 0, "net_spin_μB": 1, "structure_in_HSE06": "One Al lies 0.66 Å from a 4-fold site of C, with 6 C at 1.74 to 2.10 Å and 1 Si at 2.14 Å. One Si lies on a 4-fold site of C, with 3 C at 1.74 Å and 1 Al at 2.14 Å. Those two atoms are 2.14 Å apart.", "relaxation_energy_eV": {"HSE06": 1.01, "DD-r²SCAN": 1.02, "HISS": 1.14, "r²SCAN": 0.92}, "phonon_energy_meV": {"HSE06": 37, "DD-r²SCAN": 38, "HISS": 37, "r²SCAN": 38}, "Huang_Rhys_factor": {"HSE06": 27.0, "DD-r²SCAN": 27.0, "HISS": 31.0, "r²SCAN": 24.0}}], "electron_capture": {"reaction": "Al_C–Si_C(+1) + e⁻ → Al_C–Si_C(0)", "centre": "attractive", "energy_released_eV": {"HSE06": 2.68, "DD-r²SCAN": 2.81, "HISS": 3.14, "r²SCAN": 2.19}, "barrier_rests_on_an_extended_curve_in": "HSE06, DD-r²SCAN and HISS", "barrier_on_the_curves_eV": {"DD-r²SCAN": "1.3 to 2.0, by where the extension begins", "HISS": "1.4 to over 2.5, by where the extension begins", "r²SCAN": "not found, as the level stops moving"}, "Marcus's_barrier_eV": {"HSE06": 0.66, "DD-r²SCAN": 0.75, "HISS": 0.83, "r²SCAN": 0.41}, "emitted_light_eV": {"HSE06": 1.68, "DD-r²SCAN": 1.8, "HISS": 2.0, "r²SCAN": 1.27}, "its_width_at_0_K_eV": {"HSE06": 0.44, "DD-r²SCAN": 0.45, "HISS": 0.48, "r²SCAN": 0.41}, "absorbed_light_that_frees_the_carrier_eV": {"HSE06": 3.74, "DD-r²SCAN": 3.88, "HISS": 4.34, "r²SCAN": 3.15}, "doubts_on_the_cross_section": "An attractive centre often captures much faster through its hydrogen-like states.", "direct_multiphonon_cross_section_at_300_K_cm²": {"HSE06": "under 1e-24"}, "in_HSE06": {"coupling_eV_per_u½Å": 0.012, "coupling_taken_at": "Al_C–Si_C(0)", "Sommerfeld_factor_at_300_K": 17.0}}, "hole_capture": {"reaction": "Al_C–Si_C(0) + h⁺ → Al_C–Si_C(+1)", "centre": "neutral", "energy_released_eV": {"HSE06": 2.61, "DD-r²SCAN": 2.77, "HISS": 2.87, "r²SCAN": 2.17}, "barrier_on_the_curves_eV": {"HSE06": "over 2.5", "DD-r²SCAN": "over 2.5", "HISS": "over 2.5"}, "Marcus's_barrier_eV": {"HSE06": 0.6, "DD-r²SCAN": 0.72, "HISS": 0.62, "r²SCAN": 0.4}, "emitted_light_eV": {"HSE06": 1.55, "DD-r²SCAN": 1.7, "HISS": 1.68, "r²SCAN": 1.21}, "its_width_at_0_K_eV": {"HSE06": 0.4, "DD-r²SCAN": 0.41, "HISS": 0.42, "r²SCAN": 0.39}, "absorbed_light_that_frees_the_carrier_eV": {"HSE06": 3.62, "DD-r²SCAN": 3.79, "HISS": 4.02, "r²SCAN": 3.09}, "direct_multiphonon_cross_section_at_300_K_cm²": {"HSE06": "under 1e-24", "DD-r²SCAN": "under 1e-24", "HISS": "under 1e-24", "r²SCAN": 1.2e-23}, "in_HSE06": {"coupling_eV_per_u½Å": 0.035, "coupling_taken_at": "Al_C–Si_C(+1)", "Sommerfeld_factor_at_300_K": 1.0}}, "agreement_between_methods": {"the_level_lies": {"in the gap's lower half": "HSE06, DD-r²SCAN, HISS and r²SCAN"}, "the_electron's_capture_is": {"inverted": "HSE06, DD-r²SCAN, HISS and r²SCAN"}, "the_hole's_capture_is": {"inverted": "HSE06, DD-r²SCAN, HISS and r²SCAN"}, "range_of_λ_among_the_hybrids_as_percent_of_its_mean": 13}, "atoms_in_HSE06": {"orbital_that_takes_the_carrier": "By Löwdin's projections at x = 0.5 and one k-point, which can make like atoms differ, it has 43% on Si1 (mostly p), 8% on C3 (mostly p), 8% on C2 (mostly p), 8% on C1 (mostly p) and 5% on Al1 (mostly p), and 2% on the half of the atoms that is furthest from the defect.", "bonds_and_near_distances_that_change_most_Å_from_+1_to_0": ["C10–Al1 2.173 → 2.416", "C11–Al1 2.173 → 2.416", "C12–Al1 2.173 → 2.416", "C8–Al1 1.889 → 2.096", "C9–Al1 1.889 → 2.096", "C7–Al1 1.889 → 2.096"], "columns": "atom | place at x = 0, in Å from the defect's middle | move to x = 1, in Å | moments at x = 0 and 1, in μB", "nearest_atoms": ["Al1 | 0.64 -0.64 0.64 | -0.19 0.19 -0.19 | 0.00 0.14", "Si1 | -0.64 0.64 -0.64 | -0.15 0.15 -0.15 | 0.00 0.31", "C1 | 1.00 -1.00 -1.06 | 0.09 -0.09 0.02 | 0.00 0.07", "C2 | -1.06 -1.00 1.00 | 0.02 -0.09 0.09 | 0.00 0.07", "C3 | 1.00 1.06 1.00 | 0.09 -0.02 0.09 | 0.00 0.07", "C4 | -1.76 -0.20 -1.76 | -0.04 0.00 -0.04 | 0.00 0.03", "C5 | -1.76 1.76 0.20 | -0.04 0.04 0.00 | 0.00 0.03", "C6 | 0.20 1.76 -1.76 | 0.00 0.04 -0.04 | 0.00 0.03", "C7 | 1.90 0.00 1.90 | 0.00 -0.01 0.00 | 0.00 0.02", "C8 | 0.00 -1.90 1.90 | 0.01 0.00 0.00 | 0.00 0.02", "C9 | 1.90 -1.90 0.00 | 0.00 0.00 0.01 | 0.00 0.02", "C10 | 0.94 -0.94 2.77 | 0.01 -0.01 -0.01 | 0.00 0.00", "C11 | 0.94 -2.77 0.94 | 0.01 0.01 0.01 | 0.00 0.00", "C12 | 2.77 -0.94 0.94 | -0.01 -0.01 0.01 | 0.00 0.00"]}, "curves_in_HSE06": {"columns": "x | Q in u½Å | the cell's energy in eV above its own minimum, of Al_C–Si_C(+1) | of Al_C–Si_C(0). Brackets mark a point that the curve leaves out, as one charge's electrons are changing their state there or before it, and a dash one that wasn't obtained.", "points": ["-1.14 | -2.75 | 2.611 | –", "-0.86 | -2.08 | 1.416 | (3.308)", "-0.59 | -1.42 | 0.623 | (2.606)", "-0.32 | -0.78 | 0.177 | 1.819", "0.00 | 0.00 | 0.000 | 1.006", "0.25 | 0.61 | 0.088 | 0.549", "0.50 | 1.21 | 0.320 | 0.239", "0.75 | 1.82 | 0.655 | 0.059", "1.00 | 2.42 | 1.061 | 0.000", "1.38 | 3.35 | 1.804 | 0.152", "1.75 | 4.25 | 2.701 | 0.639", "2.08 | 5.03 | 3.737 | 1.438", "2.39 | 5.80 | 5.055 | 2.628"]}, "host_crystal": {"primitive_cell_Å": ["0.0000 1.7799 -1.7799", "-1.7799 -1.7799 0.0000", "0.0000 1.7799 1.7799"], "supercell_matrix": [[-3, 0, 3], [-3, 0, -3], [-3, -6, -3]], "nearest_image_Å": 10.7, "means_over_directions_in_r²SCAN": {"optical_permittivity": 5.78, "static_permittivity": 5.78}, "masses_of_one_band_and_valley_in_HSE06": {"electron": {"density_of_states": 0.48, "harmonic_mean": 0.37}, "hole": {"density_of_states": 0.61, "harmonic_mean": 0.33}}}, "notes_on_the_results": {"notes_with_values_in_HSE06_unless_they_name_another_method": ["In the search for starts this pair at 0 lay above its separated parts at every Fermi level, so there it isn't bound, and would last only while they can't move.", "In HSE06, DD-r²SCAN and HISS the bound on the hole's barrier holds only on this straight line. Two parabolas with the mean relaxation energy would cross at under half that height, so a bent path may be far lower.", "In HISS the range of the electron's barrier includes an extension from a point at which two orbitals seem to mix, which tends to be too high.", "In r²SCAN the level stops moving along the line before it reaches the conduction band. An excited state, which an extended curve may follow, or other motions could still take it there, so this doesn't show that electrons are captured slowly."]}, "run_times": ["HSE06 relaxation and search for lower electronic states in our DFT code, 3 runs (216 atoms): 22 to 36 s each on one H100.", "HSE06 in our DFT code: both charges' relaxations, the points of both curves, and the searches for lower electronic states (216 atoms): 229 s on one H100.", "HSE06 relaxation of the perfect supercell, and band edges in the primitive cell, in our DFT code (216 atoms): 9 s on one H200.", "HSE06 electron–phonon couplings with the band edges in our DFT code (216 atoms): 108 s on one H100.", "DD-r²SCAN in our DFT code: both charges' relaxations, the points of both curves, and the searches for lower electronic states (216 atoms): 219 s on one H100.", "DD-r²SCAN relaxation of the perfect supercell, and band edges in the primitive cell, in our DFT code (216 atoms): 15 s on one H200.", "HISS in our DFT code: both charges' relaxations, the points of both curves, and the searches for lower electronic states (216 atoms): 217 s on one H100.", "HISS relaxation of the perfect supercell, and band edges in the primitive cell, in our DFT code (216 atoms): 27 s on one H200.", "r²SCAN in our DFT code: both charges' relaxations, the points of both curves, and the searches for lower electronic states (216 atoms): 883 s on 32 vCPUs (AMD EPYC 9755).", "r²SCAN relaxation of the perfect supercell, and band edges in the primitive cell, in our DFT code (216 atoms): 27 s on 32 vCPUs (Intel Xeon)."]}